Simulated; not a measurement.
{"what": "Modifying a surface, as before an etch: added Br, on bare NbN(100)", "coverage": "1 Br atom in the cell, which is 1.3 per nm², or 1/8 for each (1×1) cell of the unreconstructed face", "series": "The coverage changes, through 1, 2, 4, 6, 8 and 12 in the cell.", "method": "Plane-wave PAW DFT in our DFT code, with a smooth cutoff centred on 570 eV, a shifted 4×4 mesh, a dipole correction, and Gaussian smearing of 0.2 eV, extrapolated to zero. Slabs and gases were relaxed in r²SCAN+rVV10. RPBE and rev-vdW-DF2 are single points on the r²SCAN+rVV10 structures and lattice, and of those only rev-vdW-DF2 has dispersion. The cell keeps the untreated lattice, so a modified layer can be strained. Energies have no zero-point, thermal or spin–orbit terms, and none is a barrier. Each slab's energy had a search for lower electronic states, spin-polarised ones included. Each gas is the lowest of a few shapes, in each functional's own lowest spin, which needn't be the measured ground state.", "starting_surface": "Nb₃₂N₃₂, over 77.5 Å². The slab was cut from the bulk crystal, with 4 atomic layers. The lowest 2 are held at the bulk's places.", "search": "Basin hopping with short anneals, on the learned potentials PET-MAD-XS and PET-MAD-S (1.6), which have no spin, tried 6,320 structures, with the added atoms on the surface, in its bonds and beneath it. The lowest structures with other added elements were also tried here, first on a learned potential. The surface's own atoms could move, but none was added or lost. A structure didn't count if a molecule had come off, if two like added atoms had bonded, if one lay among the held atoms, or if it stood over 6 Å above the starting top. DFT calculated 1 of them and relaxed 1, with PET-MAD-S choosing the optimiser's steps. DFT ranked them without spin, apart from the few that had a search for lower states. The lowest in this cell needn't be the real surface's form, nor one that it can reach.", "known_errors": "This surface's values haven't been checked against measurements. On elemental metals, r²SCAN+rVV10 overbound 14 measured adatoms by a mean 12% of their bonds (0.41 eV), and RPBE erred by 5%. Against nine measured enthalpies of reactions among main-group gases, the bare electronic energies were off by a mean 2% (0.16 eV) in r²SCAN+rVV10, 8% in RPBE, 5% in rev-vdW-DF2 and 2% in HSE06. Against four of tungsten's fluorides, which also lack spin–orbit coupling, r²SCAN+rVV10 overbound by a mean 7% (0.9 eV). Removal energies haven't been checked against measurements, and aren't etch rates. They can jump by several eV between coverages, with how well the hole heals. Of about 1,600 whose remaining atoms another calculation also reached, a fifth were over 10% lower with the rest in its lowest known form. RPBE's removal energies can be far below the others'. In one test each on Si, TiN and HfO₂, relaxing the slabs in RPBE at its own volume raised them by 1, 5 and 19% (up to 0.65 eV), which closed under a fifth of that difference. A second search, twice as hard and from another seed, ended over 0.05 eV a cell above or below the first in 3 of 78 plain overlayers, and in 33 of 76 rebuilt layers. Those 33 differed by a median 3% of the mean reaction energy (0.04 eV), and four by over 10%. On the same structures and one k-point, VASP differed from our DFT code by a mean 0.7% in both 173 reaction energies (0.01 eV) and 100 removal energies (0.03 eV).", "lowest_structure_in_r²SCAN+rVV10": "The added atoms lie on the surface, and break none of its back bonds.", "reaction_energies_eV (negative is downhill)": [{"reaction": "1/2 Br₂(g) → Br(surface)", "mean_from_the_starting_surface": {"r²SCAN+rVV10": -2.51, "RPBE": -1.87, "rev-vdW-DF2": -2.21}, "methods_on_its_sign": "they agree"}, {"reaction": "Br(g) → Br(surface)", "mean_from_the_starting_surface": {"r²SCAN+rVV10": -3.68, "RPBE": -2.99, "rev-vdW-DF2": -3.45}, "methods_on_its_sign": "they agree"}, {"reaction": "HBr(g) → Br(surface) + 1/2 H₂(g)", "mean_from_the_starting_surface": {"r²SCAN+rVV10": -1.99, "RPBE": -1.4, "rev-vdW-DF2": -1.77}, "methods_on_its_sign": "they agree"}], "taking_off_an_atom": {"about": "The energy to take one atom of the surface into the gas, alone or with ligands from within 5 Å. PET-MAD-S ranked up to 12 unlike atoms that have enough within that reach, mostly with only their own and the nearest others, and DFT relaxed what the easiest of those left behind. That had no further search, so each value is an upper bound on its reaction's energy in this cell. A lone atom was taken from a modified site. Bonds and moves are net changes, since a like atom can drop into the hole. Only these products were tried.", "from_this_surface": [{"leaves_as": "NbBr(g)", "its_unpaired_electrons_in_r²SCAN+rVV10": 4, "energy_eV": {"r²SCAN+rVV10": 8.24, "RPBE": 7.02, "rev-vdW-DF2": 8.71}, "methods_on_the_sign": "they agree", "bonds_cut": {"Nb–N": 5}, "its_ligands": "It had 1 of its 1 ligand already.", "atoms_tried": 2, "largest_move_of_the_rest_Å": 0.21}], "from_the_starting_surface": [{"leaves_as": "Nb(g)", "its_unpaired_electrons_in_r²SCAN+rVV10": 5, "energy_eV": {"r²SCAN+rVV10": 8.64, "RPBE": 7.92, "rev-vdW-DF2": 9.38}, "methods_on_the_sign": "they agree", "bonds_cut": {"Nb–N": 5}, "atoms_tried": 1, "largest_move_of_the_rest_Å": 0.2}]}, "the_modified_layer": {"about": "All in r²SCAN+rVV10, as means over each group. For the surface's own atoms, two numbers are the values before and after the modification. Bonds are judged by distance. A back bond joins two of the starting surface's atoms, other than H and terminal groups, and counts as broken once it's 25% longer or another atom has gone into it. ICOHP (more negative for a stronger covalent bond, and not a bond energy) and the bond order ICOBI come from our DFT code's own, still provisional projection, and compare only between bonds of the same elements. Bader's charges are left out where their basins are in doubt. Löwdin's depend on the projection, and show only trends.", "added_atoms": [{"atoms": "1 Br, bonded to 1 Nb", "height_over_those_Å": 2.6, "Bader_charge_e": -0.66, "Löwdin_charge_e": -0.44, "Br–Nb": {"length_Å": 2.604, "ICOHP_eV": -3.53, "ICOBI": 0.63}}], "lowest_and_highest_added_atom_over_the_starting_top_Å": [2.45, 2.45], "mean_distance_to_the_nearest_like_added_atom_Å": {"Br": 8.81}, "the_surface's_atoms": [{"atoms": "1 Nb, bonded to 1 Br of the added atoms", "rise_Å": 0.15, "Bader_charge_e": [1.81, 1.95], "change_of_Löwdin_charge_e": 0.03, "back_bonds_an_atom": {"before": 5.0, "kept": 5.0}, "kept_back_bonds": {"to": "N", "length_Å": [2.191, 2.224], "ICOHP_eV": [-3.76, -3.41], "ICOBI": [0.57, 0.499]}}], "broken_back_bonds_in_the_cell": 0}, "levels_eV": {"work_function_before_and_after": {"r²SCAN+rVV10": [3.18, 4.45], "RPBE": [3.0, 4.26], "rev-vdW-DF2": [3.56, 4.71]}, "its_change": {"r²SCAN+rVV10": 1.28, "RPBE": 1.26, "rev-vdW-DF2": 1.15}}, "other_structures": {"others_that_r²SCAN+rVV10_relaxed_to_within_0.01_to_0.2_eV_a_cell": 0}, "structure": {"about": "Relaxed in r²SCAN+rVV10, in Cartesian Å, and without its 32 deepest atoms.", "cell": [[8.805, 0.0, 0.0], [0.0, 8.805, 0.0], [0.0, 0.0, 26.0]], "added": ["Br 2.22 2.19 11.21"], "others": ["N 4.41 6.59 8.76", "N 6.59 0.01 8.75", "N 6.59 4.41 8.75", "N 0.01 6.59 8.74", "N 2.18 4.43 8.72", "N 4.43 2.18 8.69", "N 8.79 2.19 8.67", "N 2.19 8.79 8.66", "Nb 2.24 2.26 8.60", "Nb 6.62 6.63 8.46", "Nb 4.38 4.39 8.46", "Nb 2.23 6.58 8.46", "Nb 8.77 4.38 8.46", "Nb 4.38 8.76 8.46", "Nb 6.60 2.22 8.45", "Nb 8.78 8.78 8.45", "Nb 4.29 6.73 6.48", "Nb 6.73 4.29 6.48", "Nb 2.32 4.28 6.48", "Nb 6.73 8.69 6.47", "Nb 8.69 6.73 6.47", "Nb 4.27 2.33 6.47", "Nb 8.71 2.33 6.46", "Nb 2.33 8.71 6.46", "N 4.53 4.53 6.40", "N 6.49 6.49 6.40", "N 2.09 6.50 6.40", "N 2.09 2.09 6.40", "N 6.50 2.09 6.40", "N 0.13 4.53 6.39", "N 0.12 0.13 6.39", "N 4.53 0.13 6.39"]}, "run_times": ["r²SCAN+rVV10 relaxation of the starting surface in our DFT code, with other functionals' single points (64 atoms): 2,398 s on 16 vCPUs (Intel Xeon).", "r²SCAN+rVV10 relaxations of a gas in our DFT code, with other functionals' single points, 6 runs (1 to 2 atoms): 29 to 4,189 s each on 8 vCPUs (AMD EPYC, AMD EPYC 9755).", "relaxations with the treatment undone, on the learned potential PET-MAD-S (1.6): 32 s on 32 vCPUs (AMD EPYC 9755).", "r²SCAN+rVV10 relaxations of the surfaces that products leave behind, in our DFT code, with other functionals' single points, 2 runs (63 atoms): 1,122 to 1,158 s each on 32 vCPUs (AMD EPYC 9755, Intel Xeon 6975P-C).", "basin hopping on the learned potentials PET-MAD-XS and PET-MAD-S (1.6), 2 runs (65 atoms): 411 to 572 s each on 16 vCPUs (Intel Xeon).", "r²SCAN+rVV10 relaxations of a coverage's candidates in our DFT code, with other functionals' single points (65 atoms): 1,101 s on 32 vCPUs (AMD EPYC 9755).", "relaxations with a learned potential, and not DFT (65 atoms): 1 s on one shared H100.", "a look for atoms to remove, on the learned potential PET-MAD-S (1.6): 15 s on 32 vCPUs (AMD EPYC 9755)."]}